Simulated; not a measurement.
{"formula": "CsLaZnTe3", "space_group": "Cmcm", "property": "Seebeck coefficient against doping and temperature", "of": {"carriers": "holes"}, "method": {"name": "Boltzmann equation at a constant relaxation time, on r²SCAN's bands with spin–orbit coupling and without rVV10", "program": "The DFT code and BoltzTraP2 26.3.1", "known_error": "In our only tests with gaps over 1 eV in r²SCAN, on three oxides and TiCoSb, whose gaps reach 2.2 eV, it fell short of all 14 measured coefficients, typically by a third. Our checks add no k-points between the lines that a note describes, so a value can occasionally be off by several times what they show, above all where many bands cross near an edge, as in a supercell."}, "notes": ["Each mass is that of one parabolic band with as many holes and the same conductivity or Seebeck coefficient.", "The values without an axis are for grains of all orientations side by side.", "While one sign of carrier conducts, the coefficient depends on how the relaxation time changes with energy, and not on its length. The second set of values has scattering in proportion to the density of states, which in doped crystals missed measurements by more, nearly always falling short, and sometimes had the wrong sign.", "The highest power factor is sought among the dopings of 10¹⁷ to 10²¹ per cm³ that give the coefficient the carriers' own sign, and leave the Fermi level within 0.5 eV of the gap.", "Doping only moves the Fermi level in the static crystal's bands, which is crude at 10²¹ per cm³. Phonon drag and polarons are left out, and whether the crystal can be so doped or so heated isn't calculated.", "The remaining notes are on the crystal's structure and ground state.", "The gap in r²SCAN+rVV10 is typically 20 to 30% too narrow, by our tests.", "With spin–orbit coupling a gap in r²SCAN+rVV10 is usually too narrow, so it needn't be nearer the real one than the gap without."], "structure": {"cell": {"a": 4.548, "b": 16.606, "c": 12.138}, "sites": [["Cs", "4c", 0, 0.2582, 0.25], ["La", "4a", 0, 0, 0], ["Zn", "4c", 0, 0.5414, 0.25], ["Te", "4c", 0, 0.9426, 0.25], ["Te", "8f", 0, 0.3723, 0.5671]], "relaxed_in": "r²SCAN+rVV10", "starting_structure": "a measured one from the Crystallography Open Database"}, "values": {"net_doping_per_cm3": [1e+18, 1e+19, 1e+20, 1e+21], "seebeck_coefficient_microvolt_per_K": {"300 K": [483, 292, 135, 37], "600 K": [604, 407, 221, 76], "900 K": [667, 470, 276, 110]}, "seebeck_coefficient_with_scattering_by_density_of_states_microvolt_per_K": {"300 K": [398, 206, 56, 5], "600 K": [511, 315, 134, 22], "900 K": [581, 383, 193, 48]}, "seebeck_coefficient_by_axis_microvolt_per_K": {"a": {"300 K": [487, 295, 137, 38], "600 K": [606, 409, 223, 76], "900 K": [668, 471, 277, 109]}, "b": {"300 K": [484, 292, 137, 34], "600 K": [606, 410, 224, 70], "900 K": [667, 469, 275, 103]}, "c": {"300 K": [466, 275, 124, 34], "600 K": [589, 393, 209, 79], "900 K": [661, 464, 272, 119]}}, "conductivity_over_relaxation_time_1e18_per_ohm_m_s": {"300 K": [0.039, 0.38, 3.2, 17], "600 K": [0.027, 0.27, 2.5, 16], "900 K": [0.021, 0.2, 1.9, 14]}, "conductivity_over_relaxation_time_by_axis_1e18_per_ohm_m_s": {"a": {"300 K": [0.087, 0.85, 7.3, 40], "600 K": [0.062, 0.62, 5.7, 36], "900 K": [0.047, 0.47, 4.4, 32]}, "b": {"300 K": [0.014, 0.13, 1.1, 6.4], "600 K": [0.0096, 0.095, 0.87, 5.6], "900 K": [0.0072, 0.072, 0.68, 4.8]}, "c": {"300 K": [0.018, 0.17, 1.3, 5.5], "600 K": [0.011, 0.11, 0.93, 5.2], "900 K": [0.0076, 0.076, 0.71, 4.9]}}, "undoped_seebeck_coefficient_microvolt_per_K": {"900 K": -293}, "undoped_seebeck_coefficient_with_scattering_by_density_of_states_microvolt_per_K": {"900 K": -427}, "undoped_seebeck_coefficient_by_axis_microvolt_per_K": {"a": {"900 K": -290}, "b": {"900 K": 554}, "c": {"900 K": -575}}, "undoped_conductivity_over_relaxation_time_1e18_per_ohm_m_s": {"900 K": 0.00011}, "undoped_conductivity_over_relaxation_time_by_axis_1e18_per_ohm_m_s": {"a": {"900 K": 0.00024}, "b": {"900 K": 1.9e-05}, "c": {"900 K": 6e-05}}, "undoped_carriers_of_each_sign_per_cm3": {"900 K": 1900000000000000.0}, "fermi_level_below_the_valence_band_top_eV": {"300 K": [-0.08, -0.01, 0.07, 0.23], "600 K": [-0.23, -0.11, 0.02, 0.21], "900 K": [-0.41, -0.24, -0.05, 0.19]}, "conductivity_mass_in_electron_masses": {"300 K": [0.71, 0.73, 0.87, 1.6], "600 K": [1.0, 1.0, 1.1, 1.8], "900 K": [1.4, 1.4, 1.4, 2.0]}, "seebeck_mass_in_electron_masses": {"300 K": [0.93, 0.95, 1.1, 1.2], "600 K": [1.2, 1.2, 1.2, 1.3], "900 K": [1.3, 1.3, 1.3, 1.3]}, "highest_power_factor_over_relaxation_time_1e10_W_per_m_K2_s": {"300 K": 6.0, "600 K": 14, "900 K": 20}, "doping_at_that_power_factor_per_cm3": {"300 K": 1e+20, "600 K": 3e+20, "900 K": 4e+20}, "seebeck_coefficient_at_that_power_factor_microvolt_per_K": {"300 K": 118, "600 K": 157, "900 K": 171}, "gap_of_these_bands_eV": 1.77}, "ground_state": {"method": "r²SCAN+rVV10", "program": "dft", "energy_above_hull_meV_per_atom": 0, "magnetic_order": "none"}, "notes_on_the_results": {"notes": ["The bands have a gap of 1.77 eV, against a gap of 1.97 eV without spin–orbit coupling. r²SCAN puts empty f bands too low and filled ones too high, so these results would be unreliable if the narrow f bands of La lay near a band edge, which this calculation doesn't tell.", "The sums count the calculated bands' states within 1.2 eV of the band edges, with BoltzTraP2's limit on the Fermi function's argument (fd._FD_XMAX) set to 60. For the second set, our script finds the mean squared velocity at each energy in bins of 0.005 meV, on up to eight randomly shifted k-meshes.", "BoltzTraP2 interpolated the bands from 549 k-points that symmetry leaves distinct, and misses further points near the edges by about 1 meV. The crystal's lattice planes lie up to 12.1 Å apart, so each k-point near a band edge was put on a line of 16 across the zone, at right angles to those planes. As a check, the sums were repeated with lines of half as many, and with a Fourier series that is smoother from one line to the next, each time with other random shifts. That changes the given tables of Seebeck coefficients and conductivities by 2% or less, with a coefficient's size taken as at least 86 μV/K and at most 500.", "The undoped values hang on the gap, and the coefficient above all on the assumption that electrons and holes have the same relaxation time. At 900 K they hold only for a perfect crystal, since a real one's defects can outnumber so few carriers. At 300 and 600 K so few carriers cross the gap that they aren't given."]}, "run_times": {"this_property": ["r²SCAN single point, 2 runs (12 atoms): 24 s (24 k-points) and 29 s (96 k-points) on 4 vCPUs.", "r²SCAN single point with band energies (12 atoms, 24 k-points, bands at 48 k-points): 12 s on 16 vCPUs (AMD EPYC).", "r²SCAN single point with band energies (12 atoms, 24 k-points, bands at 4 k-points): 14 s on 4 vCPUs (AMD EPYC).", "r²SCAN+SOC single point with band energies, 3 runs (12 atoms, 24 k-points): from 36 s (bands at 68 k-points) to 73 s (bands at 96 k-points) on 16 vCPUs, summing to 2.9 min.", "r²SCAN+SOC single point with band energies, 2 runs (12 atoms, 24 k-points): 2.3 min (bands at 195 k-points) and 3.9 min (bands at 196 k-points) on 16 vCPUs (Intel Xeon).", "BoltzTraP2, band interpolation and Boltzmann transport, 3 runs (12 atoms, 19 bands): from 12 s (289 irreducible k-points) to 15 s (549 irreducible k-points) on 4 vCPUs (AMD EPYC), summing to 40 s.", "Together these used 2.6 vCPU-hours."]}}